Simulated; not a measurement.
{"formula": "BaAu10Sb", "space_group": "Pmmm", "property": "relaxed structure and formation energy", "method": {"name": "r²SCAN", "program": "dft", "known_error": "On alloys and other crystals with few anions or none in our tests, it missed measured formation enthalpies by 0.05 eV per atom and volumes by 1.5% on average. Its competing phases and elements may have used any of our builds. Put on one zero, their energies agreed within 0.13 meV per atom in nine of ten, but about one magnetic run in fifty ended in another state."}, "notes": ["The values with spin–orbit coupling rest on a further run, with no atom moved. All the others leave it out.", "The hull is built from a list of measured and predicted phases of these elements, in the same method. Most of those were relaxed by a learned potential and then loosely by DFT, which in a few left the potential's cell as it was.", "In our tests the cohesive energies of 22 transition metals missed by 0.4 eV per atom on average, and a compound carries its elements' errors in proportion.", "The states at the Fermi level are averaged over about 0.1 eV.", "A label such as Au1 counts that element's sites, in the structure's order.", "The formation energy is relative to bcc Ba, fcc Au and rhombohedral Sb.", "Our list of phases has no other structure of this formula, so none was compared."], "structure": {"cell": {"a": 4.63, "b": 5.664, "c": 9.775}, "sites": [["Ba", "1a", 0, 0, 0], ["Au", "1d", 0.5, 0, 0.5], ["Au", "1f", 0.5, 0.5, 0], ["Au", "2q", 0, 0, 0.3446], ["Au", "2r", 0, 0.5, 0.1925], ["Au", "4v", 0.5, 0.2457, 0.247], ["Sb", "1g", 0, 0.5, 0.5]], "relaxed_in": "r²SCAN", "before_relaxation": {"source": "a calculated one from the Alexandria database", "space_group": "Pmmm", "cell": {"a": 4.684, "b": 5.718, "c": 9.868}, "sites": [["Ba", "1a", 0, 0, 0], ["Au", "1d", 0.5, 0, 0.5], ["Au", "1f", 0.5, 0.5, 0], ["Au", "2q", 0, 0, 0.3458], ["Au", "2r", 0, 0.5, 0.1871], ["Au", "4v", 0.5, 0.2476, 0.2498], ["Sb", "1g", 0, 0.5, 0.5]]}}, "values": {"formation_energy_eV_per_atom": -0.187, "energy_above_hull_meV_per_atom": 82, "cohesive_energy_eV_per_atom": 3.42, "band_gap_eV": 0.0, "states_at_fermi_level_per_eV_per_atom": 0.34, "unenhanced_sommerfeld_coefficient_mJ_per_K2_per_mol_of_atoms": 0.81, "density_g_per_cm3": 14.44, "volume_Å3_per_atom": 21.36, "magnetic_order": "none", "formation_energy_with_spin_orbit_eV_per_atom": -0.186, "band_gap_with_spin_orbit_eV": 0.0, "states_at_fermi_level_with_spin_orbit_per_eV_per_atom": 0.36, "dimensions_of_bonding": 3, "is_polar": false, "nearest_neighbours_Å": {"Au–Au": 2.77, "Au–Sb": 3.01, "Ba–Au": 3.37}, "neighbours": {"Ba": "18 Au at 3.37 to 3.66 Å", "Au1": "8 Au (4 at 2.77 and 4 at 2.84 Å)", "Au2": "8 Au (4 at 2.81 and 4 at 2.98 Å) and 4 Ba at 3.66 Å", "Au3": "9 Au at 2.77 to 3.20 Å, 2 Sb at 3.21 Å and 1 Ba at 3.37 Å", "Au4": "8 Au (4 at 2.78, 2 at 2.98 and 2 at 3.20 Å), 1 Sb at 3.01 Å and 2 Ba at 3.40 Å", "Au5": "8 Au at 2.78 to 2.88 Å and 2 Ba at 3.62 Å", "Sb": "6 Au (2 at 3.01 and 4 at 3.21 Å)"}, "lowest_mixture_of_other_formulas": [{"formula": "Au", "share_of_atoms": 0.75}, {"formula": "BaAuSb", "space_group": "P6_3/mmc", "share_of_atoms": 0.25, "formation_energy_eV_per_atom": -1.077, "structure_is_from": "the Materials Project"}], "energy_above_that_mixture_meV_per_atom": 82}, "notes_on_the_results": {"notes": ["DFT reaches this structure both by itself and after a learned potential has taken the relaxation's first steps. No distortion of lower symmetry was looked for, except any that an order of spins or orbitals brings, so the crystal may be unstable against one.", "No lower state came from starting with parallel or opposed spins."]}, "run_times": {"relaxation_and_ground_state": ["The learned potential PET-MAD, first guess at the structure, which DFT may not use (12 atoms): 14 s on 4 vCPUs (AMD EPYC).", "r²SCAN single point, 9 runs (12 atoms): from 16 s (144 k-points, light settings) to 44 s (140 k-points, spin-polarised, light settings) on 4 vCPUs (Intel Xeon), summing to 3.9 min.", "r²SCAN single point, 6 runs: from 21 s (12 atoms, 360 k-points) to 39 s (24 atoms, 72 k-points, spin-polarised, light settings) on 16 vCPUs (Intel Xeon), summing to 3.0 min.", "r²SCAN relaxation (12 atoms, 144 k-points, 6 steps): 23 s on 16 vCPUs (Intel Xeon).", "r²SCAN relaxation (12 atoms, 60 k-points, 4 steps): 22 s on 4 vCPUs (Intel Xeon).", "r²SCAN single point with band energies (12 atoms, 180 k-points, bands at 177 k-points): 16 s on 16 vCPUs (Intel Xeon).", "r²SCAN single point with density of states (12 atoms, 105 k-points, 840-point k-mesh for the density of states): 13 s on 16 vCPUs (Intel Xeon).", "r²SCAN+SOC single point with density of states (12 atoms, 105 k-points, 840-point k-mesh for the density of states): 84 s on 16 vCPUs (Intel Xeon).", "Together these used 1.7 vCPU-hours."]}}